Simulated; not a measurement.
{"formula": "NaMnInBr4", "space_group": "P2_1/m", "property": "altermagnetism and spin splitting", "method": {"name": "r²SCAN+U+rVV10 (U = 1.7 eV on Mn)", "program": "dft", "known_error": "Its classing of a given order agreed with a second analysis for all 137 antiferromagnets in our tests, so it is as sure as the calculated order and structure."}, "notes": ["These values belong to the calculated collinear order, which may well not be the real one, and another order would have others.", "In the calculated order, spins are opposed in all of the Mn–Mn pairs at 5.52 Å and in none at 6.35 Å. The real crystal's pattern can be another.", "The remaining notes are on the crystal's structure and ground state.", "In our tests on five chlorides and bromides, the gap in r²SCAN with a U was up to 1.5 eV too narrow.", "r²SCAN+U+rVV10 can choose the wrong magnetic order, or give one to a crystal that really has none."], "structure": {"cell": {"a": 7.051, "b": 7.345, "c": 8.708, "beta": 107.26}, "sites": [["Na", "2e", 0.2243, 0.25, 0.0605], ["Mn", "2e", 0.7666, 0.25, 0.1799], ["In", "2e", 0.229, 0.25, 0.5551], ["Br", "2e", 0.5364, 0.25, 0.9007], ["Br", "2e", 0.5729, 0.25, 0.3769], ["Br", "4f", -0.0117, 0.0076, 0.774]], "relaxed_in": "r²SCAN+U+rVV10 (U = 1.7 eV on Mn)", "starting_structure": "a calculated one from the Alexandria database"}, "values": {"is_altermagnet": false, "largest_spin_moment_within_a_sphere_μB": 4.39}, "ground_state": {"method": "r²SCAN+U+rVV10", "program": "dft", "energy_above_hull_meV_per_atom": 75, "magnetic_order": "antiferromagnetic"}, "notes_on_the_results": {"notes": ["It isn't an altermagnet, since a translation takes one spin's atoms to the other's, which makes the two spins' bands the same at every k-point. None of the orders that were searched is one."]}}